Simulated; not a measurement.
{"formula": "Mg8Rh2Pt", "space_group": "C2/m", "property": "plasma frequency and Fermi velocity", "method": {"name": "r²SCAN", "program": "The DFT code and BoltzTraP2 26.3.1", "known_error": "In our tests on 28 metals, its plasma frequencies missed the measured ones by 13% in the median and were mostly too high, most of all in the magnets Fe and FeSn, at 1.7 and 2.6 times the measured."}, "notes": ["BoltzTraP2 interpolated the bands from 2480 irreducible k-points. The sums over the Fermi surface are at 300 K, without spin–orbit coupling. The plasma frequency is Drude's, unscreened. All electrons are taken to have one mean free path λ, which isn't calculated. Correlations that make electrons heavier are left out."], "values": {"plasma_frequency_eV": 4.83, "rms_fermi_velocity_1e5_m_per_s": 6.98, "resistivity_times_mean_free_path_1e-16_ohm_m2": 15.3, "lowest_plasma_frequency_eV": 4.6, "highest_plasma_frequency_eV": 4.97, "resistivity_times_mean_free_path_along_best_axis_1e-16_ohm_m2": 14.7, "resistivity_times_mean_free_path_along_worst_axis_1e-16_ohm_m2": 16.1}, "structure": {"cell": {"a": 14.073, "b": 4.457, "c": 6.797, "beta": 115.76}, "sites": [["Mg", "4i", 0.1201, 0, 0.4429], ["Mg", "4i", 0.1721, 0, 0.9129], ["Mg", "4i", 0.3442, 0, 0.7893], ["Mg", "4i", 0.4676, 0, 0.2684], ["Rh", "4i", 0.2946, 0, 0.348], ["Pt", "2a", 0, 0, 0]], "relaxed_in": "r²SCAN", "starting_structure": "a calculated one from the Alexandria database"}, "ground_state": {"method": "r²SCAN", "program": "dft", "energy_above_hull_meV_per_atom": 35, "magnetic_order": "none"}, "notes_on_the_results": {"notes": ["The plasma frequency is 4.97 eV along b, 4.90 at 3° from the normal to the ab plane and 4.60 at 3° from a, with a root mean square of 4.83. On their own k-mesh, these sums have 0.32 states per eV and atom at the Fermi level.", "The resistivity times λ is 14.7 × 10⁻¹⁶ Ω m² along b, 15.1 normal to the ab plane and 16.1 along a, with a harmonic mean of 15.3."]}, "run_times": {"this_property": ["r²SCAN single point with band energies, 8 runs (11 atoms, 243 k-points): from 12 s (bands at 121 k-points) to 33 s (bands at 1,240 k-points) on 16 vCPUs (AMD EPYC), summing to 2.4 min.", "BoltzTraP2, band interpolation and Boltzmann transport, 4 runs (11 atoms, 6 bands): from 6 s (121 irreducible k-points) to 35 s (2,480 irreducible k-points) on 4 vCPUs (AMD EPYC), summing to 57 s.", "Together these used 42 vCPU-minutes."]}}